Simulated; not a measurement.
{"formula": "Rb2BaCr3F12", "space_group": "R-3m", "property": "relaxed structure and formation energy", "method": {"name": "r²SCAN+U (U = 1 eV on Cr)", "program": "dft", "known_error": "On oxides and halides with a U in our tests, it missed measured formation enthalpies by 0.03 eV per atom and volumes by 1% on average. Its competing phases and elements may have used any of our builds. Put on one zero, their energies agreed within 0.13 meV per atom in nine of ten, but about one magnetic run in fifty ended in another state."}, "notes": ["A learned potential took the relaxation's first steps, and DFT finished it. No distortion of lower symmetry was looked for, except any that an order of spins or orbitals brings, so the crystal may be unstable against one.", "The hull is built from a list of measured and predicted phases of these elements, in the same method. Most of those were relaxed by a learned potential and then loosely by DFT, which in a few left the potential's cell as it was.", "The energies of the metals with a U, and of O₂, F₂ and Cl₂, each have a shift that is fitted to measured formation enthalpies.", "In our tests on fluorides of Cr and Co, the method favoured the metal's higher valence by about 0.2 eV per metal atom, which bears on the energy above the hull.", "The states at the Fermi level are averaged over about 0.1 eV.", "A label such as F1 counts that element's sites, in the structure's order.", "The formation energy is relative to bcc Rb, bcc Ba, Cr's fitted energy and F₂'s fitted energy.", "Our list of phases has no other structure of this formula, so none was compared.", "r²SCAN+U can choose the wrong magnetic order, or give one to a crystal that really has none."], "caution": "Some of these results are doubtful; see the notes after them.", "structure": {"cell": {"a": 7.564, "c": 17.456}, "sites": [["Rb", "6c", 0, 0, 0.3868], ["Ba", "3a", 0, 0, 0], ["Cr", "9d", 0.5, 0, 0.5], ["F", "18h", 0.1242, 0.8758, 0.1477], ["F", "18h", 0.1457, 0.8543, 0.7253]], "relaxed_in": "r²SCAN+U (U = 1 eV on Cr)", "before_relaxation": {"source": "a calculated one from the Alexandria database", "space_group": "R-3m", "cell": {"a": 7.717, "c": 17.911}, "sites": [["Rb", "6c", 0, 0, 0.3823], ["Ba", "3a", 0, 0, 0], ["Cr", "9d", 0.5, 0, 0.5], ["F", "18h", 0.1237, 0.8763, 0.149], ["F", "18h", 0.1481, 0.8519, 0.7256]]}}, "values": {"formation_energy_eV_per_atom": -3.221, "energy_above_hull_meV_per_atom": 32, "band_gap_eV": 0.0, "states_at_fermi_level_per_eV_per_atom": 0.24, "unenhanced_sommerfeld_coefficient_mJ_per_K2_per_mol_of_atoms": 0.56, "density_g_per_cm3": 3.99, "volume_Å3_per_atom": 16.02, "magnetic_order": "ferromagnetic", "kind_of_order_is_decided_in_this_method": false, "net_moment_μB_per_formula_unit": 10.0, "dimensions_of_bonding": 3, "is_polar": false, "nearest_neighbours_Å": {"Cr–F": 1.91, "Ba–F": 2.66, "Rb–F": 2.73}, "neighbours": {"Rb": "9 F (3 at 2.73, 3 at 3.20 and 3 at 3.58 Å) [6 more F at 3.79 Å]", "Ba": "12 F (6 at 2.66 and 6 at 3.05 Å)", "Cr": "6 F (2 at 1.91 and 4 at 1.99 Å) [CrF₆ octahedron, angles 86 to 94°]", "F1": "2 Cr at 1.99 Å (143° apart), 1 Ba at 3.05 Å and 2 Rb at 3.20 and 3.58 Å", "F2": "1 Cr at 1.91 Å, 1 Ba at 2.66 Å and 1 Rb at 2.73 Å"}, "shortest_distances_of_other_pairs_Å": {"Ba–Cr": 3.64, "Cr–Cr": 3.78, "Rb–Rb": 3.95}, "lowest_mixture_of_other_formulas": [{"formula": "BaCrF5", "space_group": "P2_12_12_1", "share_of_atoms": 0.389, "formation_energy_eV_per_atom": -3.615, "structure_is_from": "the Materials Project"}, {"formula": "Rb2CrF5", "space_group": "Pnma", "share_of_atoms": 0.318, "formation_energy_eV_per_atom": -3.13, "structure_is_from": "the Materials Project"}, {"formula": "RbCr2F6", "space_group": "Pnma", "share_of_atoms": 0.286, "formation_energy_eV_per_atom": -2.988, "structure_is_by_analogy": true}, {"formula": "Cr", "share_of_atoms": 0.008}], "energy_above_that_mixture_meV_per_atom": 32}, "notes_on_the_results": {"notes": ["Through its 12 F, Ba shares faces with 6 Cr. Through its 6 F, Cr shares faces with 2 Ba, and corners with 4 Cr (Cr–F–Cr 143°). That count leaves out Rb.", "The lowest calculated mixture of competing phases rests on the fitted energy of Cr, with which that metal's compounds are usually off by 0.1 eV for each of its atoms, and seldom by over 0.3. Alloys and other metal-rich compounds of Cr are left out in r²SCAN+U, and one of them might lower the mixture.", "The magnetic order is undecided, since the lowest states are too close to rank with confidence.", "Occupations of the d shells' natural orbitals, out of 1 for each spin, with U = 1 eV on Cr: Cr, majority 0.98 × 2, 0.97, 0.46, 0.24 and minority 0.18, 0.13, 0.08 × 2, 0.06.", "The electrons with a U may settle in several states, and this is the lowest that a search found in this cell.", "Its Fermi level lies about 0.2 eV above a gap of about 2.2 eV, with 1 electron between them for every 18 atoms.", "The crystal comes out as a metal with its U, which suits insulators: a U favours moments, and an order of charges or orbitals that would open a gap can be missed."]}, "run_times": {"relaxation_and_ground_state": ["The learned potential PET-OMat, first guess at the structure, which DFT may not use (18 atoms): 7 s on 4 vCPUs (Intel Xeon).", "r²SCAN+U single point, 6 runs (18 atoms): from 13 s (98 k-points, light settings) to 25 s (98 k-points, spin-polarised, light settings) on 4 vCPUs (Intel Xeon), summing to 95 s.", "r²SCAN+U single point, 10 runs (spin-polarised): from 12 s (18 atoms, 128 k-points, light settings) to 71 s (36 atoms, 64 k-points, light settings) on 16 vCPUs (Intel Xeon), summing to 6.0 min.", "r²SCAN+U search for the lowest filling of the orbitals, 2 runs (18 atoms, 2×2×2 k-mesh, spin-polarised, light settings): 12 to 18 s each on 4 vCPUs (Intel Xeon).", "r²SCAN+U relaxation (18 atoms, 5×5×5 k-mesh, spin-polarised, 6 steps): 20 s on 16 vCPUs (Intel Xeon).", "r²SCAN+U single point with band energies, 2 runs (18 atoms, 400 k-points, spin-polarised): 37 s (bands at 14 k-points) and 55 s (bands at 101 k-points) on 16 vCPUs (Intel Xeon).", "Together these used 2.2 vCPU-hours."]}}